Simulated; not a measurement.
{"formula": "BaNi3As3", "space_group": "Pm-3n", "property": "optical response and colour of a metal", "method": {"name": "r²SCAN", "program": "dft", "known_error": "In our tests on 21 metals, its reflectance near 633 nm missed the measured one by 4 percentage points in the median, but by 19 to 28 in copper, TiN and AuAl₂, and in an earlier test by 38 in VN."}, "notes": ["The spectrum is that of independent particles, without local fields or spin–orbit coupling. The free electrons' damping isn't calculated, but taken as 0.1 eV. The transitions between bands are smeared by 0.1 eV, and their lifetimes, which would smooth peaks and dips, are left out.", "A reflectance is a flat surface's at normal incidence, and the colour is that of its mirror reflection in daylight. They and ε are means over polarisations. The film is free-standing and has that mean ε, and the sunlight is AM1.5G. The sphere is far smaller than the wavelength, and a value for a range is a mean over photon energy. The dip is the lowest clear local minimum from 390 to 750 nm, and its place is only rough.", "The lowest plasmon is taken as the first energy at which ε₁ rises through zero with an ε₂ under 2, or under 5 if that zero is sharp. The strongest peak of energy loss can lie far higher."], "values": {"unscreened_plasma_energy_of_free_electrons_eV": 3.83, "lowest_plasmon_eV": 3.03, "interband_onset_eV": null, "width_of_clear_window_above_plasmon_eV": 0.0, "reflectance_percent": {"450 nm": 49, "550 nm": 65, "633 nm": 70, "650 nm": 72}, "permittivity_at_633_nm": {"ε1": -11, "ε2": 9.7}, "dip_in_reflectance": {"wavelength_nm": 390, "reflectance_percent": 21}, "interband_ε2": {"0.5 eV": 61, "0.75 eV": 47, "1 eV": 34, "1.25 eV": 34, "1.5 eV": 31, "2 eV": 9.4, "3 eV": 3.2, "5 eV": 7.4}, "plasmonic_quality_−ε1/ε2_at_633_nm": 1.1, "colour_CIELAB": {"L*": 85, "a*": -3, "b*": 15, "C*": 16}, "sunlight_absorbed_by_an_opaque_piece_percent": 34, "daylight_through_a_10_nm_film_percent": 43, "absorption_of_a_small_sphere_in_water_um2_per_um3": {"400 to 700 nm": 39, "700 to 1350 nm": 4.0}, "mean_interband_ε2_from_800_to_2500_nm": 40}, "structure": {"cell": {"a": 6.499}, "sites": [["Ba", "2a", 0, 0, 0], ["Ni", "6c", 0.25, 0, 0.5], ["As", "6d", 0.25, 0.5, 0]], "relaxed_in": "r²SCAN", "starting_structure": "a calculated one from the Alexandria database"}, "ground_state": {"method": "r²SCAN", "program": "dft", "energy_above_hull_meV_per_atom": 65, "magnetic_order": "none"}, "notes_on_the_results": {"notes": ["With the transitions between bands, the lowest plasmon lies at 3.03 eV, where the mean ε₁ rises through zero and ε₂, with the free electrons' part, is 3.2. With such a loss a zero counts only if its width is under a fifth of its energy, and this one's width is 0.57 eV.", "Up to 8 eV, the mean ε₂ of the transitions between bands has local peaks of 8.2 at 4.6 eV and 5.0 at 7.1 eV. It is already over 1 at 0.3 eV, the lowest energy that is looked at, so no onset is given. It is over 1 at the plasmon, so no clear window, in which it would stay under 1, opens there.", "Between 0.5 and 5 eV, a small sphere of it in water absorbs with its most prominent peak at 2.80 eV, where its cross-section for each volume is 74 μm² per μm³ and ε is −2.5 + 3.7i. The sphere's plasmon needs ε₁ near −3.5 and a small ε₂."]}, "run_times": {"this_property": ["r²SCAN single point with independent-particle optics (14 atoms, 256 k-points, 231 bands, k·p interpolation between the k-points): 84 s on 4 vCPUs (AMD EPYC)."]}}